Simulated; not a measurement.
{"formula": "Sr2ZnIn2", "space_group": "Amm2", "property": "relaxed structure and formation energy", "method": {"name": "r²SCAN", "program": "dft", "known_error": "On alloys and other crystals with few anions or none in our tests, it missed measured formation enthalpies by 0.05 eV per atom and volumes by 1.5% on average. Its competing phases and elements may have used any of our builds. Put on one zero, their energies agreed within 0.13 meV per atom in nine of ten, but about one magnetic run in fifty ended in another state."}, "notes": ["A learned potential took the relaxation's first steps, and DFT finished it. No distortion of lower symmetry was looked for, except any that an order of spins or orbitals brings, so the crystal may be unstable against one.", "The hull is built from a list of measured and predicted phases of these elements, in the same method. Most of those were relaxed by a learned potential and then loosely by DFT, which in a few left the potential's cell as it was.", "The states at the Fermi level are averaged over about 0.1 eV.", "A label such as Sr1 counts that element's sites, in the structure's order.", "The formation energy is relative to fcc Sr (ferromagnetic in r²SCAN, unlike the real metal; the moments lower that metal by about 8 meV per Sr atom), hcp Zn and tetragonal In."], "values": {"formation_energy_eV_per_atom": -0.42, "energy_above_hull_meV_per_atom": 78, "cohesive_energy_eV_per_atom": 2.39, "band_gap_eV": 0.0, "states_at_fermi_level_per_eV_per_atom": 0.55, "unenhanced_sommerfeld_coefficient_mJ_per_K2_per_mol_of_atoms": 1.28, "density_g_per_cm3": 5.21, "volume_Å3_per_atom": 29.95, "magnetic_order": "none", "dimensions_of_bonding": 3, "is_polar": true, "nearest_neighbours_Å": {"Zn–In": 2.77, "Sr–In": 3.37, "Sr–Zn": 3.39}, "neighbours": {"Sr1": "6 In (2 at 3.37 and 4 at 3.61 Å), 4 Zn at 3.39 Å and 1 Sr at 3.63 Å", "Sr2": "2 Zn at 3.40 Å, 8 In (4 at 3.41 and 4 at 3.70 Å) and 1 Sr at 3.63 Å", "Zn": "3 In (2 at 2.77 and 1 at 2.93 Å) and 6 Sr (4 at 3.39 and 2 at 3.40 Å)", "In1": "1 Zn at 2.93 Å, 1 In at 3.13 Å (Zn–In–In 180°) and 8 Sr (4 at 3.61 and 4 at 3.70 Å)", "In2": "2 Zn at 2.77 Å (118° apart), 1 In at 3.13 Å and 6 Sr (2 at 3.37 and 4 at 3.41 Å)"}, "lowest_mixture_of_other_formulas": [{"formula": "SrIn", "space_group": "Fdd2", "share_of_atoms": 0.64, "formation_energy_eV_per_atom": -0.564, "structure_is_from": "the Materials Project"}, {"formula": "SrZn5", "space_group": "Pnma", "share_of_atoms": 0.24, "formation_energy_eV_per_atom": -0.26, "structure_is_from": "the Materials Project"}, {"formula": "SrIn2", "space_group": "P6_3/mmc", "share_of_atoms": 0.12, "formation_energy_eV_per_atom": -0.621, "structure_is_from": "the Materials Project"}], "energy_above_that_mixture_meV_per_atom": 78}, "structure": {"cell": {"a": 4.21, "b": 4.748, "c": 14.981}, "sites": [["Sr", "2a", 0, 0, 0], ["Sr", "2a", 0, 0, 0.242], ["Zn", "2b", 0.5, 0, 0.4199], ["In", "2b", 0.5, 0, 0.6155], ["In", "2b", 0.5, 0, 0.8245]], "relaxed_in": "r²SCAN", "before_relaxation": {"source": "a calculated one from the Alexandria database", "space_group": "Amm2", "cell": {"a": 4.027, "b": 4.859, "c": 15.498}, "sites": [["Sr", "2a", 0, 0, 0], ["Sr", "2a", 0, 0, 0.2386], ["Zn", "2b", 0.5, 0, 0.4176], ["In", "2b", 0.5, 0, 0.6149], ["In", "2b", 0.5, 0, 0.823]]}}, "notes_on_the_results": {"notes": ["Another structure of this formula, one from Alexandria in space group C2/m, lies 51 meV per atom below the crystal. That structure has a formation energy of −0.472 eV per atom and 30.4 Å³ per atom, and is listed with 10 atoms in its primitive cell. On its own mesh of k-points, that structure's gap is zero in r²SCAN.", "No lower state came from starting with parallel or opposed spins. The first, coarse run had moments, which died in the relaxation."]}, "run_times": {"relaxation_and_ground_state": ["The learned potential PET-MAD, first guess at the structure, which DFT may not use (5 atoms): 14 s on 4 vCPUs (AMD EPYC).", "r²SCAN single point, 12 runs: from 12 s (5 atoms, 224 k-points, light settings) to 35 s (10 atoms, 108 k-points, spin-polarised, light settings) on 4 vCPUs (Intel Xeon), summing to 4.1 min.", "r²SCAN single point, 2 runs (10 atoms, spin-polarised, light settings): 8 s (144 k-points) and 16 s (120 k-points) on 16 vCPUs.", "r²SCAN relaxation, 2 runs (5 atoms, 6 steps): 13 s (280 k-points, spin-polarised) and 26 s (576 k-points) on 16 vCPUs.", "r²SCAN single point with band energies (5 atoms, 288 k-points, bands at 262 k-points): 33 s on 4 vCPUs (Intel Xeon).", "Together these used 36 vCPU-minutes."]}}